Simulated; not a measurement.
{"guest": "As", "face": "Mo₃Si(110)", "about": "As in place of Mo, from the face inwards. That bears on whether it gathers at the face of a growing film of Mo3Si, or is buried in it. The face was cut from the crystal with a = 4.89 Å, with Si outermost.", "method": "Plane-wave PAW DFT in VASP 6.6.1, with its usual datasets at 450 eV. rev-vdW-DF2 made the structures, from the proposals of the learned potential PET-MAD. RPBE, BEEF-vdW and r²SCAN+rVV10 are single points on those, with all lengths scaled to each one's own lattice. The face is an ideal one, in a small cell with no other defect, and energies are electronic unless they say otherwise. The slab is Mo36Si16, 10.1 Å thick with its lowest 16 atoms held, in a cell of 0.68 nm² by 23.9 Å. Its k-mesh is 3×3 for structures and 4×4 shifted for energies, which are extrapolated from a Gaussian smearing of 0.2 eV, and have a dipole correction. The slab's runs have no spin, and each state was tested for a magnet from one start in rev-vdW-DF2. Against rev-vdW-DF2's, lengths are +0.8% in RPBE, +0.4% in BEEF-vdW, -0.2% in r²SCAN+rVV10. The guest is counted from AsH3 less 3/2 H2, in the gas, and the atom that it replaces from solid Mo, which needn't be in equilibrium with this compound.", "search": "One Mo atom was replaced in each of 4 of its planes. At each site, PET-MAD relaxed 32 starts up to 1.5 Å off the site, and DFT the lowest one or two that stayed within 2.4 Å of it and left the other atoms on theirs. Any structure in which whole planes of the film had slid was set aside, even if lower, since these values are for the unfaulted film. The guest may be lower between the atoms, on top of the face, or where a neighbour has filled the site, none of which is sought here, and nor is any barrier.", "known_errors": ["Our check against measurements, mostly quoted ones, had only lone atoms in pure metals, with no halogen and only two on a lattice site. It added the interstitials' zero-point energies. For the deepest H's energy against the enthalpy of solution in the bulk, in 14 cases (H), rev-vdW-DF2 was off by a mean 0.11 eV (24% of their mean size), and by 21% in the changes between them, which met our mark. The first figure is 42% in RPBE, 52% in BEEF-vdW and 23% in r²SCAN+rVV10. For the face's state against the deepest, beside the enthalpy of segregation, in 15 cases (C, S, Si and H), rev-vdW-DF2 was off by a mean 0.29 eV (23% of their mean size), and by 56% in the changes between them, which missed our mark. The first figure is 25% in RPBE, 25% in BEEF-vdW and 30% in r²SCAN+rVV10. Those on a lattice site were off by 0.70 eV (50%) and 0.75 eV (79%), against measurements that we had marked beforehand as weak.", "In random samples, the differences between a case's states and tops moved by a mean 0.01 eV (1% of their mean size) and at most 0.10 eV, in 174 cases, with two more k-points each way in rev-vdW-DF2. Lone atoms' formation energies then moved by a mean 0.01 eV (1% of their mean size) and at most 0.14 eV, in 171 cases. The Bader charges' grid wasn't tested.", "Our DFT code, a second code with its own datasets, differed on the energies between states and tops by a mean 0.02 eV (1% of their mean size) and at most 0.14 eV, in 122 cases, and in r²SCAN+rVV10 by a mean 0.02 eV (1% of their mean size) and at most 0.15 eV, in 122 cases. It didn't repeat the formation energies.", "On lattice sites, a larger slab moved those differences in rev-vdW-DF2 by a mean 0.11 eV (13% of their mean size) and at most 0.53 eV, in 18 cases, and the formation energies by a mean 0.09 eV (5% of their mean size) and at most 0.59 eV, in 20 cases.", "Between the atoms, a larger slab moved those differences in rev-vdW-DF2 by a mean 0.08 eV (4% of their mean size) and at most 0.37 eV, in 9 cases, and the formation energies by a mean 0.05 eV (4% of their mean size) and at most 0.20 eV, in 9 cases.", "With three times the starts, on the same potential, 1 of 119 states and 1 of 15 tops were new or over 0.05 eV lower."], "sites": [{"site_under_the_outermost_atoms_Å": 0.6, "the_guest_lies": "beside or over the vacancy, rather than in it", "formation_energy_eV": {"rev-vdW-DF2": -0.26, "RPBE": 0.25, "BEEF-vdW": -0.05, "r²SCAN+rVV10": 0.05, "range": "0.51 eV, 334% of their mean size", "signs": "differ"}, "energy_over_that_at_4.1_Å_eV": {"rev-vdW-DF2": -1.2, "RPBE": -1.17, "BEEF-vdW": -1.16, "r²SCAN+rVV10": -1.27, "range": "0.11 eV, 9% of their mean size", "signs": "agree"}, "in_rev-vdW-DF2": {"move_off_the_site_Å": 2.29, "height_over_the_clean_face's_outermost_atoms_Å": 0.7, "nearest_neighbours_Å": {"Si": [2.48, 2.78, 2.79], "Mo": [2.69, 2.69]}, "bader_charge_e": -0.38, "largest_move_of_a_film_atom_Å": 0.09, "it_and_its_neighbours_Å": "As 0.00 0.00 0.70; Si 1.96 -1.38 0.08; Mo 1.22 0.65 -1.60; Mo -0.21 -1.37 -1.60; Si 0.36 2.66 -0.04; Si -2.39 -1.22 -0.04"}}, {"site_under_the_outermost_atoms_Å": 1.5, "the_guest_lies": "beside or over the vacancy, rather than in it", "formation_energy_eV": {"rev-vdW-DF2": -0.27, "RPBE": 0.25, "BEEF-vdW": -0.05, "r²SCAN+rVV10": -0.01, "range": "0.52 eV, 359% of their mean size", "signs": "differ"}, "energy_over_that_at_4.1_Å_eV": {"rev-vdW-DF2": -1.2, "RPBE": -1.17, "BEEF-vdW": -1.16, "r²SCAN+rVV10": -1.33, "range": "0.17 eV, 14% of their mean size", "signs": "agree"}, "in_rev-vdW-DF2": {"move_off_the_site_Å": 1.21, "height_over_the_clean_face's_outermost_atoms_Å": -0.32, "nearest_neighbours_Å": {"Si": [2.43, 2.43], "Mo": [2.59, 2.59, 2.87, 2.87]}, "bader_charge_e": -0.65, "largest_move_of_a_film_atom_Å": 0.23, "it_and_its_neighbours_Å": "As 0.00 0.00 -0.32; Si -0.85 2.24 0.07; Si 0.85 -2.24 0.07; Mo -1.30 -1.87 -1.56; Mo 1.30 1.87 -1.56; Mo 2.81 -0.48 -0.58; Mo -2.81 0.48 -0.58"}}, {"site_under_the_outermost_atoms_Å": 2.4, "the_guest_lies": "in the site", "formation_energy_eV": {"rev-vdW-DF2": 1.03, "RPBE": 1.52, "BEEF-vdW": 1.2, "r²SCAN+rVV10": 1.42, "range": "0.49 eV, 38% of their mean size", "signs": "agree"}, "energy_over_that_at_4.1_Å_eV": {"rev-vdW-DF2": 0.09, "RPBE": 0.1, "BEEF-vdW": 0.09, "r²SCAN+rVV10": 0.1, "range": "0.01 eV, of values near zero", "signs": "agree"}, "in_rev-vdW-DF2": {"move_off_the_site_Å": 0.29, "height_over_the_clean_face's_outermost_atoms_Å": -2.59, "nearest_neighbours_Å": {"Mo": [2.43, 2.46, 2.77, 2.77, 2.77, 2.78], "Si": [2.52, 2.64, 2.86, 2.86]}, "bader_charge_e": -0.5, "largest_move_of_a_film_atom_Å": 0.18, "it_and_its_neighbours_Å": "As 0.00 0.00 -2.59; Mo 1.19 -0.84 -0.63; Mo -1.63 1.16 -4.02; Si 1.98 -1.40 -3.30; Si -0.90 0.64 -0.18; Mo -0.25 -1.34 -5.00; Mo -0.39 -2.74 -2.38; Mo 1.18 0.68 -5.00; Mo 2.45 1.28 -2.38; Si -2.46 -1.31 -3.23; Si 0.42 2.76 -3.23"}}, {"site_under_the_outermost_atoms_Å": 4.1, "the_guest_lies": "in the site", "formation_energy_eV": {"rev-vdW-DF2": 0.94, "RPBE": 1.42, "BEEF-vdW": 1.11, "r²SCAN+rVV10": 1.32, "range": "0.48 eV, 40% of their mean size", "signs": "agree"}, "in_rev-vdW-DF2": {"move_off_the_site_Å": 0.39, "height_over_the_clean_face's_outermost_atoms_Å": -4.08, "nearest_neighbours_Å": {"Mo": [2.41, 2.45, 2.73, 2.75, 2.84, 2.85], "Si": [2.56, 2.84, 2.85]}, "bader_charge_e": -0.46, "largest_move_of_a_film_atom_Å": 0.2, "it_and_its_neighbours_Å": "As 0.00 0.00 -4.08; Mo -1.61 0.65 -5.75; Mo 1.17 -1.37 -2.42; Si 1.98 1.35 -3.17; Mo 1.17 1.74 -5.82; Mo -0.26 2.74 -4.08; Si -2.42 1.20 -3.21; Mo 2.57 -0.80 -4.99; Si 0.46 -0.83 -6.76; Mo -0.30 1.26 -1.54"}}], "run_times": ["rev-vdW-DF2 single points on a crystal at several volumes in VASP, 2 runs (1 to 8 atoms): 353 to 710 s each on 16 vCPUs (AMD EPYC).", "RPBE single points on a crystal at several volumes in VASP, 2 runs (1 to 8 atoms): 25 to 120 s each on 16 vCPUs (AMD EPYC).", "BEEF-vdW single points on a crystal at several volumes in VASP, 2 runs (1 to 8 atoms): 420 to 517 s each on 16 vCPUs (AMD EPYC, Intel Xeon).", "r²SCAN+rVV10 single points on a crystal at several volumes in VASP, 2 runs (1 to 8 atoms): 94 to 455 s each on 16 vCPUs (AMD EPYC).", "a search with the learned potential PET-MAD, 5 runs (52 atoms): 41 to 72 s each on 16 vCPUs (AMD EPYC).", "rev-vdW-DF2 relaxation of a slab in VASP, with the learned potential PET-MAD choosing the steps, 9 runs (52 atoms): 652 to 1,774 s each on 16 vCPUs (AMD EPYC, Intel Xeon).", "rev-vdW-DF2 single point on a slab in VASP, with Bader's charges by critic2, 5 runs (52 atoms): 569 to 993 s each on 16 vCPUs (AMD EPYC).", "RPBE, BEEF-vdW and r²SCAN+rVV10 single points on a slab in VASP, 5 runs (52 atoms): 2,669 to 3,465 s each on 16 vCPUs (AMD EPYC).", "rev-vdW-DF2 test for spin in VASP, 5 runs (52 atoms): 1,127 to 2,390 s each on 16 vCPUs (AMD EPYC).", "rev-vdW-DF2 relaxation of a molecule, and its single points in four functionals, in VASP, 2 runs (2 to 4 atoms): 132 to 254 s each on 16 vCPUs (AMD EPYC)."]}